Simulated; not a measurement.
{"formula": "HfTiRh2", "space_group": "Cmcm", "property": "electric field gradients and quadrupole couplings", "method": {"name": "r²SCAN", "program": "dft", "known_error": "In our tests on 74 crystals, 83 quadrupole couplings of various elements lay typically 10% from the measured ones, and within 25% four times in five, though small ones can be far off."}, "notes": ["The gradients are for atoms at rest. Vzz is the tensor's principal value of largest size. A coupling is the size of eQVzz/h, for the isotope's tabulated quadrupole moment Q (Stone, IAEA, INDC(NDS)-0833, 2021).", "Spin–orbit coupling is left out, which can move the gradients at and beside Hf. In our tests it moved some heavy elements' by next to nothing, and Bi's in Bi₂Se₃ by over half."], "caution": "Some of these results are doubtful; see the notes after them.", "structure": {"cell": {"a": 5.98, "b": 9.607, "c": 4.478}, "sites": [["Hf", "4c", 0, 0.1407, 0.25], ["Ti", "4c", 0, 0.6277, 0.25], ["Rh", "8g", 0.2439, 0.3969, 0.25]], "relaxed_in": "r²SCAN", "starting_structure": "a calculated one from the Alexandria database"}, "values": {"sites": {"Hf": {"Vzz_1e21_V_per_m2": 5.12, "asymmetry": 0.11, "isotope": "177Hf", "quadrupole_coupling_size_MHz": 418, "highest_NQR_line_MHz": 89.4}, "Ti": {"Vzz_1e21_V_per_m2": -0.82, "asymmetry": 0.22, "Vzz_axis": "along c", "isotope": "49Ti", "quadrupole_coupling_size_MHz": 4.91, "highest_NQR_line_MHz": 1.05}, "Rh": {"Vzz_1e21_V_per_m2": 2.43, "asymmetry": 0.71}}}, "ground_state": {"method": "r²SCAN", "program": "dft", "energy_above_hull_meV_per_atom": 67, "magnetic_order": "none"}, "notes_on_the_results": {"notes": ["At Hf and Rh, a coarser mesh of k-points may change the gradient by up to a quarter, or by 0.04 × 10²¹ V/m² where it is small."]}, "run_times": {"this_property": ["r²SCAN single point with electric field gradients, 2 runs (8 atoms): 7 s (1,512 k-points) and 15 s (3,120 k-points) on 16 vCPUs (AMD EPYC)."]}}